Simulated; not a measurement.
{"formula": "Ni15RhAl4", "space_group": "P4/mmm", "property": "Bader charges", "method": {"name": "r²SCAN, with Bader's analysis of the density", "program": "our DFT code", "known_error": "In our tests on over 100 crystals, our DFT code's and VASP's mean charges of an element differed by 0.01 e in the median, and by about 0.3 e at most, in perchlorates, where our DFT code's match a calculation with all the electrons."}, "notes": ["Sites are numbered by element in the order of the structure's list, and are given only where an element's atoms differ by 0.05 e or more.", "A Bader charge is not an oxidation state: in a salt it's usually smaller, and in an alloy it also counts how the atoms share the space.", "Our own script averages the atoms' charges, and gives any maximum of the density on a bond between two like atoms of a non-metal or metalloid to those atoms.", "Electrons between the atoms, as in an electride, count as an atom's unless the density has a maximum there.", "The remaining notes are on the crystal's structure and ground state.", "r²SCAN can give a metal moments that are too large, or that the real one lacks, and can choose the wrong order."], "caution": "The crystal's structure or ground state is in some doubt; see the notes after the results.", "values": {"mean_charges_e": {"Ni": -0.52, "Rh": -0.29, "Al": 2.04}, "charges_of_unlike_sites_e": {"Ni1": 0.09, "Ni2": -0.7, "Ni3": -0.65, "Ni4": -0.66, "Ni5": -0.28, "Ni6": -0.7}, "mean_basin_volumes_Å3": {"Ni": 12.5, "Rh": 14.2, "Al": 5.0}}, "structure": {"cell": {"a": 3.542, "c": 17.67}, "sites": [["Ni", "1a", 0, 0, 0], ["Ni", "2e", 0, 0.5, 0.5], ["Ni", "2g", 0, 0, 0.2018], ["Ni", "2g", 0, 0, 0.4005], ["Ni", "4i", 0, 0.5, 0.1022], ["Ni", "4i", 0, 0.5, 0.3015], ["Rh", "1c", 0.5, 0.5, 0], ["Al", "2h", 0.5, 0.5, 0.2035], ["Al", "2h", 0.5, 0.5, 0.4012]], "relaxed_in": "r²SCAN", "starting_structure": "a calculated one from the Alexandria database"}, "ground_state": {"method": "r²SCAN", "program": "our DFT code", "energy_above_hull_meV_per_atom": 42, "magnetic_order": "ferromagnetic"}, "notes_on_the_results": {"notes": ["The remaining notes are on the crystal's structure and ground state.", "The ground state leaves out spin–orbit coupling, which is strong on Rh, and can change or remove the moments, and with them the order and any gap."]}, "run_times": {"this_property": ["Our DFT code, r²SCAN single point with Bader charges (20 atoms, 968 k-points, spin-polarised): 2.7 min on 16 vCPUs (AMD EPYC)."]}}